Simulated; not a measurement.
{"series": "the passivants of one O vacancy (at O114, a vacancy of O) in a stack of monoclinic HfO₂(001) on amorphous SiO₂, by the passivant", "what_changes": "the passivant", "about": "These values are gathered from the members' own records, and the series may have further members that aren't given here. A pair of members is compared in the methods that have both. The methods disagree on it if two put it in opposite orders, each by more than any stated margin, and it's otherwise too close to tell if one is within that margin. Signs are counted likewise. A percentage is null where the mean size is within the margin. Agreement between methods doesn't show that they're right.", "quantities": [{"quantity": "the binding energy against the free atoms or radicals, in eV, with the Fermi level at mid-gap in monoclinic HfO₂", "methods_and_checks": ["Plane-wave PAW DFT, with waves that fade out about a cutoff of 510 eV and end at 561, the one k-point (¼, ¼, ¼) and 0.01 eV of Gaussian smearing. The meta-GGA r²SCAN and the screened hybrid HSE06 each relaxed all the atoms, at a fixed lattice. The learned potential PET-MAD proposed the forms. Each defect is in its lowest held charge, and a group such as OH is whole unless a note says otherwise. A layer's band edges are calculated apart, in the same functional on a k-mesh, and lined up by the potential at its inner atoms. They are the bulk material's, and lack a thin layer's confinement, though a monolayer's are those of the lone sheet. A crystal's have r²SCAN's shift from spin–orbit coupling, which nothing else has, and a glass's lie in the tails of its bands. Against 10 measured activation energies of H₂'s reaction with dangling bonds and of the H's loss, with zero-point terms, HSE06 was 0.35 eV off on average (16% of their size). That missed our marks, but beat predicting no change between like cases. The others' mean misses were: HISS 0.36 eV (17%), r²SCAN 0.39 eV (18%). At the Si and Ge of a channel, its barriers counted from H₂ in the gas were on average 0.33 eV too low (21%), and its energies to free an H atom 0.48 eV too high (18%). Some of the measured barriers count from H₂ dissolved in the oxide, which could move that first error by 0.1 eV (6%) either way. Those are all in Si, SiGe, SiC or SiO₂, and no other material's, passivant's or step's energy was checked. r²SCAN's anharmonic X–H stretches were on average 2.6% from 12 measured ones, some of them on free surfaces. That failed our check, as it did no better between like cases than predicting no change. Against 10 measured levels of dangling bonds at Si and SiC under SiO₂, HSE06 was 0.58 eV off on average (28% of the gap). That failed our check, as it did no better between like cases than predicting no change. On Si its +1/0 levels were on average 0.31 eV too low (28%), and its 0/−1 levels 0.13 eV too high (12%). On SiC those of a C adatom over a second-layer C, which may not be the measured centre, were 2.01 eV too high (62%). Against 46 measured levels of main-group defects in bulk crystals, placed in the middle of such stacks' channels, HSE06 gave a value for 43, and was 0.13 eV off on average (7% of the gap). That missed our marks, but beat predicting no change between like cases. Against 24 measured levels of transition metals placed likewise, HSE06 was 0.18 eV off on average (13% of the gap). That passed our check. Against 9 measured levels in insulators, which are less surely assigned, HSE06 gave a value for 7, and was 0.54 eV off on average (8% of the insulator's calculated gap), mostly too low. That missed our marks, but beat predicting no change between like cases. Against 36 measured valence offsets at insulators, HSE06 was 0.73 eV off on average (36% of their size), mostly too low. That missed our marks, but beat predicting no change between like cases. HSE06's isotropic hyperfine couplings were a median of 22% from 9 measured ones. That missed our marks, but beat predicting no change between like cases. For monoclinic HfO₂(001) on amorphous SiO₂, the HSE06 barrier for holes from monoclinic HfO₂ into amorphous SiO₂, as a mean over its interfaces, is 0.44 eV (43%) under the median of 2 laboratories' measurements."], "members": [{"member": "2 F", "note": "At mid-gap HSE06 has the charge +2 when bare, and 0 with the passivant. With the passivant: In HSE06's charge +2 the stack's own anions have bonded to each other (O122–O241), which takes two holes. A level that makes such a bond may be the stack's own, and the search reaches it beside only some defects.", "HSE06": 9.64, "HISS": 9.64, "r²SCAN": 10.75}, {"member": "2 H", "note": "At mid-gap HSE06 has the charge +2 when bare, and +2 with the passivant. In HSE06's charge +4 the passivant has left the vacancy's neighbours, and bonds only to O191 and O241. That charge's energies and levels are those of the open vacancy with the passivant beside it. In HSE06's charge +3 the passivant has left the vacancy's neighbours, and bonds only to O191 and O241. That charge's energies and levels are those of the open vacancy with the passivant beside it.", "HSE06": 5.73, "HISS": 5.9, "r²SCAN": 5.85}, {"member": "F", "note": "At mid-gap HSE06 has the charge +2 when bare, and +1 with the passivant.", "HSE06": 5.86, "HISS": 5.95, "r²SCAN": 6.44}, {"member": "H", "note": "At mid-gap HSE06 has the charge +2 when bare, and +1 with the passivant. In HSE06's charge +3 the passivant has left the vacancy's neighbours, and bonds only to O241. That charge's energies and levels are those of the open vacancy with the passivant beside it. In HSE06's charge +2 the passivant has left the vacancy's neighbours, and bonds only to O241. That charge's energies and levels are those of the open vacancy with the passivant beside it. With the passivant: In r²SCAN charge +1 lies 0.13 eV lower, by its relaxation alone, once the defect has moved to a site nearby, which isn't counted here. With the passivant: In HSE06 these atoms have left their sites in the clean stack, by up to 1.6 Å: in charge −1, H268. The energies and levels of such a charge include that rearrangement.", "HSE06": 2.85, "HISS": 2.8, "r²SCAN": 3.19}, {"member": "N", "note": "At mid-gap HSE06 has the charge +2 when bare, and −1 with the passivant. With the passivant: In HSE06 these atoms have left their sites in the clean stack, by up to 1.9 Å: in charge +5, +4 and +3, N268. The energies and levels of such a charge include that rearrangement. With the passivant: In HSE06's charge +5 the stack has rebonded well beyond the defect, and an atom over 5 Å away has moved by over 1 Å. Its energy and levels include that rearrangement. ", "HSE06": 5.46, "HISS": 4.92, "r²SCAN": 6.24}], "agreement": {"margin": 0.05, "all methods": {"on_each_member's_sign": {"agree": 5, "disagree": 0}, "on_each_pair's_order": {"agree": 8, "disagree": 1, "too_close_to_tell": 1}}, "HISS against HSE06": {"on_each_member's_sign": {"agree": 5, "disagree": 0}, "on_each_pair's_order": {"agree": 9, "disagree": 0, "too_close_to_tell": 1}, "mean_difference": -0.066, "mean_absolute_difference_as_percent_of_the_mean_size": 2.9, "mean_absolute_difference_in_changes_between_members_as_percent_of_their_mean_size": 11.2}, "r²SCAN against HSE06": {"on_each_member's_sign": {"agree": 5, "disagree": 0}, "on_each_pair's_order": {"agree": 9, "disagree": 1}, "mean_difference": 0.586, "mean_absolute_difference_as_percent_of_the_mean_size": 9.9, "mean_absolute_difference_in_changes_between_members_as_percent_of_their_mean_size": 17.3}}}, {"quantity": "the energy that passivation takes up, in eV, with atoms exchanged with their elements and the Fermi level at mid-gap in monoclinic HfO₂", "methods_and_checks": ["Plane-wave PAW DFT, with waves that fade out about a cutoff of 510 eV and end at 561, the one k-point (¼, ¼, ¼) and 0.01 eV of Gaussian smearing. The meta-GGA r²SCAN and the screened hybrid HSE06 each relaxed all the atoms, at a fixed lattice. The learned potential PET-MAD proposed the forms. Each defect is in its lowest held charge, and a group such as OH is whole unless a note says otherwise. A layer's band edges are calculated apart, in the same functional on a k-mesh, and lined up by the potential at its inner atoms. They are the bulk material's, and lack a thin layer's confinement, though a monolayer's are those of the lone sheet. A crystal's have r²SCAN's shift from spin–orbit coupling, which nothing else has, and a glass's lie in the tails of its bands. Against 10 measured activation energies of H₂'s reaction with dangling bonds and of the H's loss, with zero-point terms, HSE06 was 0.35 eV off on average (16% of their size). That missed our marks, but beat predicting no change between like cases. The others' mean misses were: HISS 0.36 eV (17%), r²SCAN 0.39 eV (18%). At the Si and Ge of a channel, its barriers counted from H₂ in the gas were on average 0.33 eV too low (21%), and its energies to free an H atom 0.48 eV too high (18%). Some of the measured barriers count from H₂ dissolved in the oxide, which could move that first error by 0.1 eV (6%) either way. Those are all in Si, SiGe, SiC or SiO₂, and no other material's, passivant's or step's energy was checked. r²SCAN's anharmonic X–H stretches were on average 2.6% from 12 measured ones, some of them on free surfaces. That failed our check, as it did no better between like cases than predicting no change. Against 10 measured levels of dangling bonds at Si and SiC under SiO₂, HSE06 was 0.58 eV off on average (28% of the gap). That failed our check, as it did no better between like cases than predicting no change. On Si its +1/0 levels were on average 0.31 eV too low (28%), and its 0/−1 levels 0.13 eV too high (12%). On SiC those of a C adatom over a second-layer C, which may not be the measured centre, were 2.01 eV too high (62%). Against 46 measured levels of main-group defects in bulk crystals, placed in the middle of such stacks' channels, HSE06 gave a value for 43, and was 0.13 eV off on average (7% of the gap). That missed our marks, but beat predicting no change between like cases. Against 24 measured levels of transition metals placed likewise, HSE06 was 0.18 eV off on average (13% of the gap). That passed our check. Against 9 measured levels in insulators, which are less surely assigned, HSE06 gave a value for 7, and was 0.54 eV off on average (8% of the insulator's calculated gap), mostly too low. That missed our marks, but beat predicting no change between like cases. Against 36 measured valence offsets at insulators, HSE06 was 0.73 eV off on average (36% of their size), mostly too low. That missed our marks, but beat predicting no change between like cases. HSE06's isotropic hyperfine couplings were a median of 22% from 9 measured ones. That missed our marks, but beat predicting no change between like cases. For monoclinic HfO₂(001) on amorphous SiO₂, the HSE06 barrier for holes from monoclinic HfO₂ into amorphous SiO₂, as a mean over its interfaces, is 0.44 eV (43%) under the median of 2 laboratories' measurements."], "members": [{"member": "2 F", "note": "At mid-gap HSE06 has the charge +2 when bare, and 0 with the passivant. With the passivant: In HSE06's charge +2 the stack's own anions have bonded to each other (O122–O241), which takes two holes. A level that makes such a bond may be the stack's own, and the search reaches it beside only some defects.", "HSE06": -8.08, "HISS": -8.34, "r²SCAN": -9.03}, {"member": "2 H", "note": "At mid-gap HSE06 has the charge +2 when bare, and +2 with the passivant. In HSE06's charge +4 the passivant has left the vacancy's neighbours, and bonds only to O191 and O241. That charge's energies and levels are those of the open vacancy with the passivant beside it. In HSE06's charge +3 the passivant has left the vacancy's neighbours, and bonds only to O191 and O241. That charge's energies and levels are those of the open vacancy with the passivant beside it.", "HSE06": -1.2, "HISS": -1.38, "r²SCAN": -1.18}, {"member": "F", "note": "At mid-gap HSE06 has the charge +2 when bare, and +1 with the passivant.", "HSE06": -5.08, "HISS": -5.3, "r²SCAN": -5.59}, {"member": "H", "note": "At mid-gap HSE06 has the charge +2 when bare, and +1 with the passivant. In HSE06's charge +3 the passivant has left the vacancy's neighbours, and bonds only to O241. That charge's energies and levels are those of the open vacancy with the passivant beside it. In HSE06's charge +2 the passivant has left the vacancy's neighbours, and bonds only to O241. That charge's energies and levels are those of the open vacancy with the passivant beside it. With the passivant: In r²SCAN charge +1 lies 0.13 eV lower, by its relaxation alone, once the defect has moved to a site nearby, which isn't counted here. With the passivant: In HSE06 these atoms have left their sites in the clean stack, by up to 1.6 Å: in charge −1, H268. The energies and levels of such a charge include that rearrangement.", "HSE06": -0.59, "HISS": -0.54, "r²SCAN": -0.86}, {"member": "N", "note": "At mid-gap HSE06 has the charge +2 when bare, and −1 with the passivant. With the passivant: In HSE06 these atoms have left their sites in the clean stack, by up to 1.9 Å: in charge +5, +4 and +3, N268. The energies and levels of such a charge include that rearrangement. With the passivant: In HSE06's charge +5 the stack has rebonded well beyond the defect, and an atom over 5 Å away has moved by over 1 Å. Its energy and levels include that rearrangement. ", "r²SCAN": -1.45}]}, {"quantity": "the level +2/+1 with the passivant, in eV over the valence edge of monoclinic HfO₂", "methods_and_checks": ["Plane-wave PAW DFT, with waves that fade out about a cutoff of 510 eV and end at 561, the one k-point (¼, ¼, ¼) and 0.01 eV of Gaussian smearing. The meta-GGA r²SCAN and the screened hybrid HSE06 each relaxed all the atoms, at a fixed lattice. The learned potential PET-MAD proposed the forms. Each defect is in its lowest held charge, and a group such as OH is whole unless a note says otherwise. A layer's band edges are calculated apart, in the same functional on a k-mesh, and lined up by the potential at its inner atoms. They are the bulk material's, and lack a thin layer's confinement, though a monolayer's are those of the lone sheet. A crystal's have r²SCAN's shift from spin–orbit coupling, which nothing else has, and a glass's lie in the tails of its bands. Against 10 measured activation energies of H₂'s reaction with dangling bonds and of the H's loss, with zero-point terms, HSE06 was 0.35 eV off on average (16% of their size). That missed our marks, but beat predicting no change between like cases. The others' mean misses were: HISS 0.36 eV (17%), r²SCAN 0.39 eV (18%). At the Si and Ge of a channel, its barriers counted from H₂ in the gas were on average 0.33 eV too low (21%), and its energies to free an H atom 0.48 eV too high (18%). Some of the measured barriers count from H₂ dissolved in the oxide, which could move that first error by 0.1 eV (6%) either way. Those are all in Si, SiGe, SiC or SiO₂, and no other material's, passivant's or step's energy was checked. r²SCAN's anharmonic X–H stretches were on average 2.6% from 12 measured ones, some of them on free surfaces. That failed our check, as it did no better between like cases than predicting no change. Against 10 measured levels of dangling bonds at Si and SiC under SiO₂, HSE06 was 0.58 eV off on average (28% of the gap). That failed our check, as it did no better between like cases than predicting no change. On Si its +1/0 levels were on average 0.31 eV too low (28%), and its 0/−1 levels 0.13 eV too high (12%). On SiC those of a C adatom over a second-layer C, which may not be the measured centre, were 2.01 eV too high (62%). Against 46 measured levels of main-group defects in bulk crystals, placed in the middle of such stacks' channels, HSE06 gave a value for 43, and was 0.13 eV off on average (7% of the gap). That missed our marks, but beat predicting no change between like cases. Against 24 measured levels of transition metals placed likewise, HSE06 was 0.18 eV off on average (13% of the gap). That passed our check. Against 9 measured levels in insulators, which are less surely assigned, HSE06 gave a value for 7, and was 0.54 eV off on average (8% of the insulator's calculated gap), mostly too low. That missed our marks, but beat predicting no change between like cases. Against 36 measured valence offsets at insulators, HSE06 was 0.73 eV off on average (36% of their size), mostly too low. That missed our marks, but beat predicting no change between like cases. HSE06's isotropic hyperfine couplings were a median of 22% from 9 measured ones. That missed our marks, but beat predicting no change between like cases. For monoclinic HfO₂(001) on amorphous SiO₂, the HSE06 barrier for holes from monoclinic HfO₂ into amorphous SiO₂, as a mean over its interfaces, is 0.44 eV (43%) under the median of 2 laboratories' measurements."], "members": [{"member": "2 F", "note": "With the passivant: In HSE06's charge +2 the stack's own anions have bonded to each other (O122–O241), which takes two holes. A level that makes such a bond may be the stack's own, and the search reaches it beside only some defects.", "HSE06": 0.92, "HISS": 1.3, "TASK": 0.11}, {"member": "2 H", "note": "In HSE06 these two charges are never the lowest together. In HSE06's charge +4 the passivant has left the vacancy's neighbours, and bonds only to O191 and O241. That charge's energies and levels are those of the open vacancy with the passivant beside it. In HSE06's charge +3 the passivant has left the vacancy's neighbours, and bonds only to O191 and O241. That charge's energies and levels are those of the open vacancy with the passivant beside it.", "HSE06": 4.43, "HISS": 5.1, "TASK": 4.2, "r²SCAN": 3.63}, {"member": "H", "note": "In HSE06 these two charges are never the lowest together. In HSE06's charge +3 the passivant has left the vacancy's neighbours, and bonds only to O241. That charge's energies and levels are those of the open vacancy with the passivant beside it. In HSE06's charge +2 the passivant has left the vacancy's neighbours, and bonds only to O241. That charge's energies and levels are those of the open vacancy with the passivant beside it. With the passivant: In r²SCAN charge +1 lies 0.13 eV lower, by its relaxation alone, once the defect has moved to a site nearby, which isn't counted here. With the passivant: In HSE06 these atoms have left their sites in the clean stack, by up to 1.6 Å: in charge −1, H268. The energies and levels of such a charge include that rearrangement.", "HSE06": 2.13, "HISS": 2.69, "TASK": 1.38, "r²SCAN": 1.24}, {"member": "N", "note": "In HSE06 these two charges are never the lowest together. With the passivant: In HSE06 these atoms have left their sites in the clean stack, by up to 1.9 Å: in charge +5, +4 and +3, N268. The energies and levels of such a charge include that rearrangement. With the passivant: In HSE06's charge +5 the stack has rebonded well beyond the defect, and an atom over 5 Å away has moved by over 1 Å. Its energy and levels include that rearrangement. ", "HSE06": 1.89, "HISS": 2.48, "TASK": 1.33, "r²SCAN": 1.12}], "agreement": {"margin": 0.05, "HISS against HSE06": {"on_each_member's_sign": {"agree": 4, "disagree": 0}, "on_each_pair's_order": {"agree": 6, "disagree": 0}, "mean_absolute_difference_as_percent_of_the_mean_size": 23.5, "mean_absolute_difference_in_changes_between_members_as_percent_of_their_mean_size": 8.4}, "TASK against HSE06": {"on_each_member's_sign": {"agree": 4, "disagree": 0}, "on_each_pair's_order": {"agree": 5, "disagree": 0, "too_close_to_tell": 1}, "mean_difference": -0.587, "mean_absolute_difference_as_percent_of_the_mean_size": 25.1, "mean_absolute_difference_in_changes_between_members_as_percent_of_their_mean_size": 17.9}, "r²SCAN against HSE06": {"on_each_member's_sign": {"agree": 3, "disagree": 0}, "on_each_pair's_order": {"agree": 3, "disagree": 0}, "mean_difference": -0.82, "mean_absolute_difference_as_percent_of_the_mean_size": 29.1, "mean_absolute_difference_in_changes_between_members_as_percent_of_their_mean_size": 4.7}}}, {"quantity": "the level +1/0 with the passivant, in eV over the valence edge of monoclinic HfO₂", "methods_and_checks": ["Plane-wave PAW DFT, with waves that fade out about a cutoff of 510 eV and end at 561, the one k-point (¼, ¼, ¼) and 0.01 eV of Gaussian smearing. The meta-GGA r²SCAN and the screened hybrid HSE06 each relaxed all the atoms, at a fixed lattice. The learned potential PET-MAD proposed the forms. Each defect is in its lowest held charge, and a group such as OH is whole unless a note says otherwise. A layer's band edges are calculated apart, in the same functional on a k-mesh, and lined up by the potential at its inner atoms. They are the bulk material's, and lack a thin layer's confinement, though a monolayer's are those of the lone sheet. A crystal's have r²SCAN's shift from spin–orbit coupling, which nothing else has, and a glass's lie in the tails of its bands. Against 10 measured activation energies of H₂'s reaction with dangling bonds and of the H's loss, with zero-point terms, HSE06 was 0.35 eV off on average (16% of their size). That missed our marks, but beat predicting no change between like cases. The others' mean misses were: HISS 0.36 eV (17%), r²SCAN 0.39 eV (18%). At the Si and Ge of a channel, its barriers counted from H₂ in the gas were on average 0.33 eV too low (21%), and its energies to free an H atom 0.48 eV too high (18%). Some of the measured barriers count from H₂ dissolved in the oxide, which could move that first error by 0.1 eV (6%) either way. Those are all in Si, SiGe, SiC or SiO₂, and no other material's, passivant's or step's energy was checked. r²SCAN's anharmonic X–H stretches were on average 2.6% from 12 measured ones, some of them on free surfaces. That failed our check, as it did no better between like cases than predicting no change. Against 10 measured levels of dangling bonds at Si and SiC under SiO₂, HSE06 was 0.58 eV off on average (28% of the gap). That failed our check, as it did no better between like cases than predicting no change. On Si its +1/0 levels were on average 0.31 eV too low (28%), and its 0/−1 levels 0.13 eV too high (12%). On SiC those of a C adatom over a second-layer C, which may not be the measured centre, were 2.01 eV too high (62%). Against 46 measured levels of main-group defects in bulk crystals, placed in the middle of such stacks' channels, HSE06 gave a value for 43, and was 0.13 eV off on average (7% of the gap). That missed our marks, but beat predicting no change between like cases. Against 24 measured levels of transition metals placed likewise, HSE06 was 0.18 eV off on average (13% of the gap). That passed our check. Against 9 measured levels in insulators, which are less surely assigned, HSE06 gave a value for 7, and was 0.54 eV off on average (8% of the insulator's calculated gap), mostly too low. That missed our marks, but beat predicting no change between like cases. Against 36 measured valence offsets at insulators, HSE06 was 0.73 eV off on average (36% of their size), mostly too low. That missed our marks, but beat predicting no change between like cases. HSE06's isotropic hyperfine couplings were a median of 22% from 9 measured ones. That missed our marks, but beat predicting no change between like cases. For monoclinic HfO₂(001) on amorphous SiO₂, the HSE06 barrier for holes from monoclinic HfO₂ into amorphous SiO₂, as a mean over its interfaces, is 0.44 eV (43%) under the median of 2 laboratories' measurements."], "members": [{"member": "2 F", "note": "With the passivant: In HSE06's charge +2 the stack's own anions have bonded to each other (O122–O241), which takes two holes. A level that makes such a bond may be the stack's own, and the search reaches it beside only some defects.", "HSE06": 1.05, "HISS": 1.67, "TASK": 0.27, "r²SCAN": 0.37}, {"member": "2 H", "note": "In HSE06 these two charges are never the lowest together. In HSE06's charge +4 the passivant has left the vacancy's neighbours, and bonds only to O191 and O241. That charge's energies and levels are those of the open vacancy with the passivant beside it. In HSE06's charge +3 the passivant has left the vacancy's neighbours, and bonds only to O191 and O241. That charge's energies and levels are those of the open vacancy with the passivant beside it.", "HSE06": 2.87, "HISS": 3.47, "TASK": 2.13, "r²SCAN": 2.03}, {"member": "H", "note": "In HSE06 these two charges are never the lowest together. In HSE06's charge +3 the passivant has left the vacancy's neighbours, and bonds only to O241. That charge's energies and levels are those of the open vacancy with the passivant beside it. In HSE06's charge +2 the passivant has left the vacancy's neighbours, and bonds only to O241. That charge's energies and levels are those of the open vacancy with the passivant beside it. With the passivant: In r²SCAN charge +1 lies 0.13 eV lower, by its relaxation alone, once the defect has moved to a site nearby, which isn't counted here. With the passivant: In HSE06 these atoms have left their sites in the clean stack, by up to 1.6 Å: in charge −1, H268. The energies and levels of such a charge include that rearrangement.", "HSE06": 4.68, "HISS": 5.37, "TASK": 4.41, "r²SCAN": 3.88}, {"member": "N", "note": "In HSE06 these two charges are never the lowest together. With the passivant: In HSE06 these atoms have left their sites in the clean stack, by up to 1.9 Å: in charge +5, +4 and +3, N268. The energies and levels of such a charge include that rearrangement. With the passivant: In HSE06's charge +5 the stack has rebonded well beyond the defect, and an atom over 5 Å away has moved by over 1 Å. Its energy and levels include that rearrangement. ", "HSE06": 1.88, "HISS": 2.32, "TASK": 1.67, "r²SCAN": 0.97}], "agreement": {"margin": 0.05, "HISS against HSE06": {"on_each_member's_sign": {"agree": 4, "disagree": 0}, "on_each_pair's_order": {"agree": 6, "disagree": 0}, "mean_difference": 0.588, "mean_absolute_difference_as_percent_of_the_mean_size": 22.4, "mean_absolute_difference_in_changes_between_members_as_percent_of_their_mean_size": 6.5}, "TASK against HSE06": {"on_each_member's_sign": {"agree": 4, "disagree": 0}, "on_each_pair's_order": {"agree": 6, "disagree": 0}, "mean_difference": -0.5, "mean_absolute_difference_as_percent_of_the_mean_size": 19.1, "mean_absolute_difference_in_changes_between_members_as_percent_of_their_mean_size": 18.4}, "r²SCAN against HSE06": {"on_each_member's_sign": {"agree": 4, "disagree": 0}, "on_each_pair's_order": {"agree": 6, "disagree": 0}, "mean_difference": -0.807, "mean_absolute_difference_as_percent_of_the_mean_size": 30.8, "mean_absolute_difference_in_changes_between_members_as_percent_of_their_mean_size": 6.1}}}, {"quantity": "the level +4/+3 with the passivant, in eV over the valence edge of monoclinic HfO₂", "methods_and_checks": ["Plane-wave PAW DFT, with waves that fade out about a cutoff of 510 eV and end at 561, the one k-point (¼, ¼, ¼) and 0.01 eV of Gaussian smearing. The meta-GGA r²SCAN and the screened hybrid HSE06 each relaxed all the atoms, at a fixed lattice. The learned potential PET-MAD proposed the forms. Each defect is in its lowest held charge, and a group such as OH is whole unless a note says otherwise. A layer's band edges are calculated apart, in the same functional on a k-mesh, and lined up by the potential at its inner atoms. They are the bulk material's, and lack a thin layer's confinement, though a monolayer's are those of the lone sheet. A crystal's have r²SCAN's shift from spin–orbit coupling, which nothing else has, and a glass's lie in the tails of its bands. Against 10 measured activation energies of H₂'s reaction with dangling bonds and of the H's loss, with zero-point terms, HSE06 was 0.35 eV off on average (16% of their size). That missed our marks, but beat predicting no change between like cases. The others' mean misses were: HISS 0.36 eV (17%), r²SCAN 0.39 eV (18%). At the Si and Ge of a channel, its barriers counted from H₂ in the gas were on average 0.33 eV too low (21%), and its energies to free an H atom 0.48 eV too high (18%). Some of the measured barriers count from H₂ dissolved in the oxide, which could move that first error by 0.1 eV (6%) either way. Those are all in Si, SiGe, SiC or SiO₂, and no other material's, passivant's or step's energy was checked. r²SCAN's anharmonic X–H stretches were on average 2.6% from 12 measured ones, some of them on free surfaces. That failed our check, as it did no better between like cases than predicting no change. Against 10 measured levels of dangling bonds at Si and SiC under SiO₂, HSE06 was 0.58 eV off on average (28% of the gap). That failed our check, as it did no better between like cases than predicting no change. On Si its +1/0 levels were on average 0.31 eV too low (28%), and its 0/−1 levels 0.13 eV too high (12%). On SiC those of a C adatom over a second-layer C, which may not be the measured centre, were 2.01 eV too high (62%). Against 46 measured levels of main-group defects in bulk crystals, placed in the middle of such stacks' channels, HSE06 gave a value for 43, and was 0.13 eV off on average (7% of the gap). That missed our marks, but beat predicting no change between like cases. Against 24 measured levels of transition metals placed likewise, HSE06 was 0.18 eV off on average (13% of the gap). That passed our check. Against 9 measured levels in insulators, which are less surely assigned, HSE06 gave a value for 7, and was 0.54 eV off on average (8% of the insulator's calculated gap), mostly too low. That missed our marks, but beat predicting no change between like cases. Against 36 measured valence offsets at insulators, HSE06 was 0.73 eV off on average (36% of their size), mostly too low. That missed our marks, but beat predicting no change between like cases. HSE06's isotropic hyperfine couplings were a median of 22% from 9 measured ones. That missed our marks, but beat predicting no change between like cases. For monoclinic HfO₂(001) on amorphous SiO₂, the HSE06 barrier for holes from monoclinic HfO₂ into amorphous SiO₂, as a mean over its interfaces, is 0.44 eV (43%) under the median of 2 laboratories' measurements."], "members": [{"member": "2 H", "note": "In HSE06 these two charges are never the lowest together. In HSE06's charge +4 the passivant has left the vacancy's neighbours, and bonds only to O191 and O241. That charge's energies and levels are those of the open vacancy with the passivant beside it. In HSE06's charge +3 the passivant has left the vacancy's neighbours, and bonds only to O191 and O241. That charge's energies and levels are those of the open vacancy with the passivant beside it.", "HSE06": 2.67, "HISS": 3.17, "TASK": 2.53, "r²SCAN": 1.9}, {"member": "N", "note": "With the passivant: In HSE06 these atoms have left their sites in the clean stack, by up to 1.9 Å: in charge +5, +4 and +3, N268. The energies and levels of such a charge include that rearrangement. With the passivant: In HSE06's charge +5 the stack has rebonded well beyond the defect, and an atom over 5 Å away has moved by over 1 Å. Its energy and levels include that rearrangement. ", "HSE06": 0.87, "HISS": 1.34, "TASK": 0.4, "r²SCAN": 0.15}], "agreement": {"margin": 0.05, "HISS against HSE06": {"on_each_member's_sign": {"agree": 2, "disagree": 0}, "on_each_pair's_order": {"agree": 1, "disagree": 0}, "mean_difference": 0.485, "mean_absolute_difference_as_percent_of_the_mean_size": 27.4, "mean_absolute_difference_in_changes_between_members_as_percent_of_their_mean_size": 1.7}, "TASK against HSE06": {"on_each_member's_sign": {"agree": 2, "disagree": 0}, "on_each_pair's_order": {"agree": 1, "disagree": 0}, "mean_difference": -0.305, "mean_absolute_difference_as_percent_of_the_mean_size": 17.2, "mean_absolute_difference_in_changes_between_members_as_percent_of_their_mean_size": 18.3}, "r²SCAN against HSE06": {"on_each_member's_sign": {"agree": 2, "disagree": 0}, "on_each_pair's_order": {"agree": 1, "disagree": 0}, "mean_difference": -0.745, "mean_absolute_difference_as_percent_of_the_mean_size": 42.1, "mean_absolute_difference_in_changes_between_members_as_percent_of_their_mean_size": 2.8}}}, {"quantity": "the level +3/+2 with the passivant, in eV over the valence edge of monoclinic HfO₂", "methods_and_checks": ["Plane-wave PAW DFT, with waves that fade out about a cutoff of 510 eV and end at 561, the one k-point (¼, ¼, ¼) and 0.01 eV of Gaussian smearing. The meta-GGA r²SCAN and the screened hybrid HSE06 each relaxed all the atoms, at a fixed lattice. The learned potential PET-MAD proposed the forms. Each defect is in its lowest held charge, and a group such as OH is whole unless a note says otherwise. A layer's band edges are calculated apart, in the same functional on a k-mesh, and lined up by the potential at its inner atoms. They are the bulk material's, and lack a thin layer's confinement, though a monolayer's are those of the lone sheet. A crystal's have r²SCAN's shift from spin–orbit coupling, which nothing else has, and a glass's lie in the tails of its bands. Against 10 measured activation energies of H₂'s reaction with dangling bonds and of the H's loss, with zero-point terms, HSE06 was 0.35 eV off on average (16% of their size). That missed our marks, but beat predicting no change between like cases. The others' mean misses were: HISS 0.36 eV (17%), r²SCAN 0.39 eV (18%). At the Si and Ge of a channel, its barriers counted from H₂ in the gas were on average 0.33 eV too low (21%), and its energies to free an H atom 0.48 eV too high (18%). Some of the measured barriers count from H₂ dissolved in the oxide, which could move that first error by 0.1 eV (6%) either way. Those are all in Si, SiGe, SiC or SiO₂, and no other material's, passivant's or step's energy was checked. r²SCAN's anharmonic X–H stretches were on average 2.6% from 12 measured ones, some of them on free surfaces. That failed our check, as it did no better between like cases than predicting no change. Against 10 measured levels of dangling bonds at Si and SiC under SiO₂, HSE06 was 0.58 eV off on average (28% of the gap). That failed our check, as it did no better between like cases than predicting no change. On Si its +1/0 levels were on average 0.31 eV too low (28%), and its 0/−1 levels 0.13 eV too high (12%). On SiC those of a C adatom over a second-layer C, which may not be the measured centre, were 2.01 eV too high (62%). Against 46 measured levels of main-group defects in bulk crystals, placed in the middle of such stacks' channels, HSE06 gave a value for 43, and was 0.13 eV off on average (7% of the gap). That missed our marks, but beat predicting no change between like cases. Against 24 measured levels of transition metals placed likewise, HSE06 was 0.18 eV off on average (13% of the gap). That passed our check. Against 9 measured levels in insulators, which are less surely assigned, HSE06 gave a value for 7, and was 0.54 eV off on average (8% of the insulator's calculated gap), mostly too low. That missed our marks, but beat predicting no change between like cases. Against 36 measured valence offsets at insulators, HSE06 was 0.73 eV off on average (36% of their size), mostly too low. That missed our marks, but beat predicting no change between like cases. HSE06's isotropic hyperfine couplings were a median of 22% from 9 measured ones. That missed our marks, but beat predicting no change between like cases. For monoclinic HfO₂(001) on amorphous SiO₂, the HSE06 barrier for holes from monoclinic HfO₂ into amorphous SiO₂, as a mean over its interfaces, is 0.44 eV (43%) under the median of 2 laboratories' measurements."], "members": [{"member": "2 H", "note": "In HSE06 these two charges are never the lowest together. In HSE06's charge +4 the passivant has left the vacancy's neighbours, and bonds only to O191 and O241. That charge's energies and levels are those of the open vacancy with the passivant beside it. In HSE06's charge +3 the passivant has left the vacancy's neighbours, and bonds only to O191 and O241. That charge's energies and levels are those of the open vacancy with the passivant beside it.", "HSE06": 1.42, "HISS": 1.93, "TASK": 0.6, "r²SCAN": 0.56}, {"member": "H", "note": "In HSE06 these two charges are never the lowest together. In HSE06's charge +3 the passivant has left the vacancy's neighbours, and bonds only to O241. That charge's energies and levels are those of the open vacancy with the passivant beside it. In HSE06's charge +2 the passivant has left the vacancy's neighbours, and bonds only to O241. That charge's energies and levels are those of the open vacancy with the passivant beside it. With the passivant: In r²SCAN charge +1 lies 0.13 eV lower, by its relaxation alone, once the defect has moved to a site nearby, which isn't counted here. With the passivant: In HSE06 these atoms have left their sites in the clean stack, by up to 1.6 Å: in charge −1, H268. The energies and levels of such a charge include that rearrangement.", "HSE06": 3.29, "HISS": 3.84, "TASK": 3.14, "r²SCAN": 2.52}, {"member": "N", "note": "With the passivant: In HSE06 these atoms have left their sites in the clean stack, by up to 1.9 Å: in charge +5, +4 and +3, N268. The energies and levels of such a charge include that rearrangement. With the passivant: In HSE06's charge +5 the stack has rebonded well beyond the defect, and an atom over 5 Å away has moved by over 1 Å. Its energy and levels include that rearrangement. ", "HSE06": 1.19, "HISS": 1.69, "TASK": 0.05, "r²SCAN": 0.27}], "agreement": {"margin": 0.05, "HISS against HSE06": {"on_each_member's_sign": {"agree": 3, "disagree": 0}, "on_each_pair's_order": {"agree": 3, "disagree": 0}, "mean_difference": 0.52, "mean_absolute_difference_as_percent_of_the_mean_size": 26.4, "mean_absolute_difference_in_changes_between_members_as_percent_of_their_mean_size": 2.4}, "TASK against HSE06": {"on_each_member's_sign": {"agree": 2, "disagree": 0, "too_close_to_tell": 1}, "on_each_pair's_order": {"agree": 3, "disagree": 0}, "mean_difference": -0.703, "mean_absolute_difference_as_percent_of_the_mean_size": 35.8, "mean_absolute_difference_in_changes_between_members_as_percent_of_their_mean_size": 47.1}, "r²SCAN against HSE06": {"on_each_member's_sign": {"agree": 3, "disagree": 0}, "on_each_pair's_order": {"agree": 3, "disagree": 0}, "mean_difference": -0.85, "mean_absolute_difference_as_percent_of_the_mean_size": 43.2, "mean_absolute_difference_in_changes_between_members_as_percent_of_their_mean_size": 7.1}}}, {"quantity": "the level 0/−1 with the passivant, in eV over the valence edge of monoclinic HfO₂", "methods_and_checks": ["Plane-wave PAW DFT, with waves that fade out about a cutoff of 510 eV and end at 561, the one k-point (¼, ¼, ¼) and 0.01 eV of Gaussian smearing. The meta-GGA r²SCAN and the screened hybrid HSE06 each relaxed all the atoms, at a fixed lattice. The learned potential PET-MAD proposed the forms. Each defect is in its lowest held charge, and a group such as OH is whole unless a note says otherwise. A layer's band edges are calculated apart, in the same functional on a k-mesh, and lined up by the potential at its inner atoms. They are the bulk material's, and lack a thin layer's confinement, though a monolayer's are those of the lone sheet. A crystal's have r²SCAN's shift from spin–orbit coupling, which nothing else has, and a glass's lie in the tails of its bands. Against 10 measured activation energies of H₂'s reaction with dangling bonds and of the H's loss, with zero-point terms, HSE06 was 0.35 eV off on average (16% of their size). That missed our marks, but beat predicting no change between like cases. The others' mean misses were: HISS 0.36 eV (17%), r²SCAN 0.39 eV (18%). At the Si and Ge of a channel, its barriers counted from H₂ in the gas were on average 0.33 eV too low (21%), and its energies to free an H atom 0.48 eV too high (18%). Some of the measured barriers count from H₂ dissolved in the oxide, which could move that first error by 0.1 eV (6%) either way. Those are all in Si, SiGe, SiC or SiO₂, and no other material's, passivant's or step's energy was checked. r²SCAN's anharmonic X–H stretches were on average 2.6% from 12 measured ones, some of them on free surfaces. That failed our check, as it did no better between like cases than predicting no change. Against 10 measured levels of dangling bonds at Si and SiC under SiO₂, HSE06 was 0.58 eV off on average (28% of the gap). That failed our check, as it did no better between like cases than predicting no change. On Si its +1/0 levels were on average 0.31 eV too low (28%), and its 0/−1 levels 0.13 eV too high (12%). On SiC those of a C adatom over a second-layer C, which may not be the measured centre, were 2.01 eV too high (62%). Against 46 measured levels of main-group defects in bulk crystals, placed in the middle of such stacks' channels, HSE06 gave a value for 43, and was 0.13 eV off on average (7% of the gap). That missed our marks, but beat predicting no change between like cases. Against 24 measured levels of transition metals placed likewise, HSE06 was 0.18 eV off on average (13% of the gap). That passed our check. Against 9 measured levels in insulators, which are less surely assigned, HSE06 gave a value for 7, and was 0.54 eV off on average (8% of the insulator's calculated gap), mostly too low. That missed our marks, but beat predicting no change between like cases. Against 36 measured valence offsets at insulators, HSE06 was 0.73 eV off on average (36% of their size), mostly too low. That missed our marks, but beat predicting no change between like cases. HSE06's isotropic hyperfine couplings were a median of 22% from 9 measured ones. That missed our marks, but beat predicting no change between like cases. For monoclinic HfO₂(001) on amorphous SiO₂, the HSE06 barrier for holes from monoclinic HfO₂ into amorphous SiO₂, as a mean over its interfaces, is 0.44 eV (43%) under the median of 2 laboratories' measurements."], "members": [{"member": "2 H", "note": "In HSE06 these two charges are never the lowest together. In HSE06's charge +4 the passivant has left the vacancy's neighbours, and bonds only to O191 and O241. That charge's energies and levels are those of the open vacancy with the passivant beside it. In HSE06's charge +3 the passivant has left the vacancy's neighbours, and bonds only to O191 and O241. That charge's energies and levels are those of the open vacancy with the passivant beside it.", "HSE06": 5.28, "HISS": 6.0, "TASK": 5.05, "r²SCAN": 4.45}, {"member": "H", "note": "In HSE06 these two charges are never the lowest together. In HSE06's charge +3 the passivant has left the vacancy's neighbours, and bonds only to O241. That charge's energies and levels are those of the open vacancy with the passivant beside it. In HSE06's charge +2 the passivant has left the vacancy's neighbours, and bonds only to O241. That charge's energies and levels are those of the open vacancy with the passivant beside it. With the passivant: In r²SCAN charge +1 lies 0.13 eV lower, by its relaxation alone, once the defect has moved to a site nearby, which isn't counted here. With the passivant: In HSE06 these atoms have left their sites in the clean stack, by up to 1.6 Å: in charge −1, H268. The energies and levels of such a charge include that rearrangement.", "HSE06": 4.41, "HISS": 5.13, "TASK": 4.21, "r²SCAN": 3.71}, {"member": "N", "note": "In HSE06 these two charges are never the lowest together. With the passivant: In HSE06 these atoms have left their sites in the clean stack, by up to 1.9 Å: in charge +5, +4 and +3, N268. The energies and levels of such a charge include that rearrangement. With the passivant: In HSE06's charge +5 the stack has rebonded well beyond the defect, and an atom over 5 Å away has moved by over 1 Å. Its energy and levels include that rearrangement. ", "HSE06": 1.43, "HISS": 2.02, "TASK": 0.92, "r²SCAN": 0.79}], "agreement": {"margin": 0.05, "HISS against HSE06": {"on_each_member's_sign": {"agree": 3, "disagree": 0}, "on_each_pair's_order": {"agree": 3, "disagree": 0}, "mean_difference": 0.677, "mean_absolute_difference_as_percent_of_the_mean_size": 18.3, "mean_absolute_difference_in_changes_between_members_as_percent_of_their_mean_size": 3.4}, "TASK against HSE06": {"on_each_member's_sign": {"agree": 3, "disagree": 0}, "on_each_pair's_order": {"agree": 3, "disagree": 0}, "mean_difference": -0.313, "mean_absolute_difference_as_percent_of_the_mean_size": 8.5, "mean_absolute_difference_in_changes_between_members_as_percent_of_their_mean_size": 8.1}, "r²SCAN against HSE06": {"on_each_member's_sign": {"agree": 3, "disagree": 0}, "on_each_pair's_order": {"agree": 3, "disagree": 0}, "mean_difference": -0.723, "mean_absolute_difference_as_percent_of_the_mean_size": 19.5, "mean_absolute_difference_in_changes_between_members_as_percent_of_their_mean_size": 4.9}}}]}